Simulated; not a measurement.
{"formula": "LiGa(SeO3)2", "space_group": "I-42d", "property": "lattice thermal conductivity", "of": {"temperature_K": 600}, "method": {"name": "the phonons' Boltzmann equation with three-phonon, four-phonon and isotope scattering, and wave-like tunnelling between branches, on forces from r²SCAN", "program": "The DFT code, phono3py 4.13 and FourPhonon 1.3, with our own scripts for the force constants", "known_error": "In our test of r²SCAN near 300 K on 7 crystals with such strongly damped phonons, it was typically a factor of 1.4 from the measured value, and mostly too low."}, "notes": ["The conductivity is a mean over directions, for the perfect lattice as it is at 0 K, whether or not that survives to this temperature.", "The force constants were fitted to the forces in 36 randomly displaced supercells, with Born charges found by perturbation theory with r²SCAN.", "The strongest bonds set the cubic forces' share, which says little of a loosely held atom.", "The carriers' medians are weighted by the heat that each mode carries, and that of the free path needn't be the product of the other two. These medians follow whichever modes still carry the heat, so more scattering can raise them.", "Branches are counted from the lowest at each wavevector.", "The phonons' mesh has 90 wavevectors, and a listed mode's share of the heat is that of all its equivalent wavevectors together. The modes nearest Γ also stand for the longer waves that the mesh misses, so their shares, and those of the lowest frequencies, depend on the mesh. The four-phonon rates are sampled at random, so the lifetime and share of a mode that is scattered mostly that way can be far off.", "Tunnelling between branches is in the conductivity, and is left out of the shares of the heat and of the medians.", "An element's sites are numbered in the order in which the structure lists them.", "Wavevectors q are in the reciprocal axes of the conventional cell.", "The remaining notes are on the crystal's structure and ground state.", "The gap in r²SCAN is typically 20 to 30% too narrow, by our tests."], "caution": "Some of these results are doubtful; see the notes after them.", "structure": {"cell": {"a": 10.565, "c": 9.878}, "sites": [["Li", "8d", 0.0645, 0.25, 0.125], ["Ga", "8d", 0.788, 0.25, 0.125], ["Se", "16e", 0.0536, 0.7254, 0.841], ["O", "16e", 0.0726, 0.7061, 0.253], ["O", "16e", 0.0825, 0.2046, 0.7906], ["O", "16e", 0.1596, 0.6827, 0.4978]], "relaxed_in": "r²SCAN", "starting_structure": "a measured one from the Crystallography Open Database"}, "values": {"conductivity_W_per_m_K": 1.7, "conductivity_by_axis_W_per_m_K": {"a": 1.6, "b": 1.6, "c": 2.1}, "isotopically_pure_conductivity_W_per_m_K": 1.8, "conductivity_in_100_nm_grains_W_per_m_K": 1.6, "conductivity_by_axis_within_one_100_nm_grain_W_per_m_K": {"a": 1.4, "b": 1.4, "c": 1.9}, "frequency_below_which_heat_is_carried_in_100_nm_grains_cm-1": {"50%": 56, "90%": 121}, "percent_of_heat_by_the_lowest_three_branches_in_100_nm_grains": 57, "lattice_thermal_diffusivity_mm2_per_s": 0.64, "isochoric_heat_capacity_MJ_per_m3_K": 2.74, "heat_carriers": {"median_free_path_nm": 12, "median_speed_km_per_s": 2.3, "median_lifetime_ps": 4.3, "percent_of_heat_capacity_that_carries_half_the_heat": 0.71}, "frequency_below_which_heat_is_carried_cm-1": {"50%": 52, "90%": 113}, "percent_of_heat_by_frequency_cm-1": {"0 to 20": 11, "20 to 40": 28, "40 to 60": 28, "60 to 80": 16, "80 to 100": 5, "100 to 120": 4, "120 to 140": 2, "140 to 160": 1, "160 to 180": 1, "180 to 200": 1, "over 200": 4}, "percent_of_heat_by_branch": {"1": 27, "2": 28, "3": 6, "4": 10, "5": 9, "6": 3, "7 to 120": 17}, "modes_that_carry_the_most_heat": [{"branch": 2, "at": "q = (1/3, 0, 1/5)", "equivalent_wavevectors": 8, "frequency_cm-1": 38, "speed_km_per_s": 3.2, "lifetime_ps": 8.4, "percent_of_heat": 8.7}, {"branch": 1, "at": "q = (1/3, 0, 1/5)", "equivalent_wavevectors": 8, "frequency_cm-1": 25, "speed_km_per_s": 2.2, "lifetime_ps": 13, "percent_of_heat": 6.1}, {"branch": 1, "at": "q = (1/3, 0, 0)", "equivalent_wavevectors": 4, "frequency_cm-1": 19, "speed_km_per_s": 1.8, "lifetime_ps": 29, "percent_of_heat": 6.1}, {"branch": 4, "at": "q = (1/3, 0, 0)", "equivalent_wavevectors": 4, "frequency_cm-1": 56, "speed_km_per_s": 4.7, "lifetime_ps": 3.2, "percent_of_heat": 4.7}, {"branch": 2, "at": "q = (1/3, 0, 0)", "equivalent_wavevectors": 4, "frequency_cm-1": 26, "speed_km_per_s": 2.3, "lifetime_ps": 10, "percent_of_heat": 3.7}, {"branch": 1, "at": "q = (1/3, 1/3, 1/5)", "equivalent_wavevectors": 8, "frequency_cm-1": 45, "speed_km_per_s": 2.8, "lifetime_ps": 5.1, "percent_of_heat": 3.6}, {"branch": 3, "at": "q = (0, 0, 1/5)", "equivalent_wavevectors": 2, "frequency_cm-1": 31, "speed_km_per_s": 4.2, "lifetime_ps": 11, "percent_of_heat": 3.4}, {"branch": 5, "at": "q = (1/3, 1/3, 0)", "equivalent_wavevectors": 4, "frequency_cm-1": 67, "speed_km_per_s": 4.0, "lifetime_ps": 3.9, "percent_of_heat": 3.1}], "heat_capacity_weighted_anharmonic_linewidth_percent_of_frequency": 5.3, "cubic_forces_at_classical_thermal_displacements_percent_of_harmonic": 22, "four_phonon_percent_of_heat_carrying_phonons_scattering": 28, "tunnelling_percent_of_conductivity": 37}, "ground_state": {"method": "r²SCAN", "program": "dft", "energy_above_hull_meV_per_atom": 0, "magnetic_order": "none"}, "notes_on_the_results": {"notes": ["The conductivity would be 28% higher without four-phonon scattering, and 1% higher in the relaxation-time approximation.", "Our own correction for the longest sound waves, which phono3py's mesh samples poorly, gives 12% of the conductivity.", "The grains' walls are taken to scatter every phonon. The conductivity in grains includes 0.64 W/(m K) of tunnelling, which was calculated again with the walls' scattering added to the modes' widths. The values by axis within one grain include tunnelling.", "Tunnelling isn't calculated again for the mean values without four-phonon scattering and with one isotope of each element, but is held at 0.64 W/(m K).", "By the fitted force constants, the lowest optical mode at Γ is 47 cm⁻¹, moving the atoms mostly perpendicular to c, with 59% of its kinetic energy on Se and 38% on O (21% on O2 and 11% on O1); and the lowest mode of the waves that double the cell, at the zone-boundary point q = (0, 0, 1), is 45 cm⁻¹, moving the atoms mostly perpendicular to c, with 38% of its kinetic energy on Se, 30% on Ga and 30% on O (12% on O3). A mode can be low because its atoms are heavy, so these shares needn't show which atom is held most loosely.", "At 600 K its phonons are strongly damped. Heat then also shifts their frequencies, which is left out, and can change the value by a third or more.", "A separate calculation of its harmonic spectrum, by frozen waves, found no imaginary mode at its own wavevectors."]}, "run_times": {"this_property": ["Drawing of randomly displaced supercells: 4 s on 4 vCPUs (AMD EPYC).", "r²SCAN single point, 40 runs: from 9 s (120 atoms, 2 k-points) to 1.8 min (200 atoms, 4 k-points) on 16 vCPUs, summing to 19 min.", "r²SCAN DFPT permittivity and Born charges with their ground state (40 atoms, 3×3×3 k-mesh, further k-points of its own for the field's response): 28 s on 16 vCPUs (AMD EPYC).", "phono3py and FourPhonon, phonon Boltzmann transport with three-phonon scattering and randomly sampled four-phonon processes, after a fit of force constants to given forces (40 atoms, 90 three-phonon q-points): 4.5 min on 16 vCPUs (AMD EPYC).", "Together these used 6.3 vCPU-hours."]}}